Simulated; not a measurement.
{"fragment": "N", "formula": "N", "covered_by": "Si*, 24 in the cell, or 15.6 a nm²", "face": "NbSi₂(10-12)", "about": "Part of a network of reactions for the thermal atomic layer deposition of NbSi2 on itself. The slab was cut from the crystal at rev-vdW-DF2's lattice (a = 4.810, c = 6.607 Å), and is 7.6 Å thick, with its lowest 52% of atoms held and Si outermost. In rev-vdW-DF2 it had the lowest surface energy, by only 1 to 3%, of 24 endings of 6 low-index faces that aren't polar, each in its smallest cell, at chemical potentials midway between those of the film's equilibria with its two neighbouring solids. In rev-vdW-DF2's tests of this slab with Cl, CO and an adatom, a finer k-mesh than the energies' moved an energy of adsorption by up to 0.006 eV (0.5%), a wider cell (where the site was the same) by 0.01 eV (1.0%), and more held layers by 0.03 eV (2.5%), where the percentages are of those energies' mean size.", "method": "Plane-wave PAW DFT in our DFT code. rev-vdW-DF2 made the structures and vibrations, from starts that learned potentials proposed, and r²SCAN+rVV10, optB88-vdW and RPBE are single points on those structures. optB88-vdW is close kin to rev-vdW-DF2, so their agreement shows little. RPBE has no dispersion, so it binds large fragments too weakly, to the slab and to each other. A star marks what is adsorbed. Energies are electronic, with no zero-point energy unless they say so. PET-MAD ran with D3 dispersion. The slab is Nb27Si60, with its lowest 45 atoms held, in a cell of 1.53 nm² by 25 Å, with a dipole correction. Its k-mesh is 2×2 shifted for structures and 3×3 shifted for energies, which are extrapolated from a Gaussian smearing of 0.2 eV. Each energy had a search for lower electronic states. rev-vdW-DF2's also tested for a magnet, and the other methods have spin only where it found one. In a bond or a structure the slab's atoms are marked (s) and the layer's (l), and z is from the slab's highest atom under the layer alone. Atoms count as bonded within 1.22 times the sum of their covalent radii plus 0.1 Å, and hollows of different stacking aren't told apart. Wavenumbers are with the slab held still, so by the reduced mass the stretch of a bond to one of its atoms is too low, by up to about half where that atom is much the lighter. The layer is held still too, so the stretch of a heavy atom's bond to one of its light atoms can be several times too low. The layer serves as the surface. Its atoms stay near their places in the lowest arrangement found in which all touch the slab, and none of the slab's moves by over about 1.8 Å. Each energy is taken against that layer alone. Whatever the equation names is added to the whole layer. Whether such a layer would form, or last at a process's temperature, isn't tested here.", "the_layer_alone_in_rev-vdW-DF2": {"copies_by_their_bonds": {"Si to 1 Nb and 1 Si": 9, "Si to 1 Si": 5, "Si to 1 Nb and 3 Si": 3, "Si to 2 Nb and 1 Si": 2, "Si to 2 Nb and 2 Si": 2, "Si to 2 Nb and 4 Si": 1, "Si to 1 Nb and 2 Si": 1, "Si to 2 Si": 1}, "contacts_of_bonding_length_between_copies": {"Si–Si": 39}, "it_rebuilds_the_face": "It moves atoms of the slab by up to about 0.9 Å."}, "known_errors": ["Against 9 binding energies of H, O and small molecules on Ru, Rh and Ir, derived from measurements, the mean absolute error was 0.33 eV (29% of the mean size) in rev-vdW-DF2, 0.49 (43%) in r²SCAN+rVV10, 0.33 (29%) in optB88-vdW and 0.29 (25%) in RPBE. In rev-vdW-DF2, all of them were too strong. RPBE's error is mostly that of NH₃ and two alkanes, which it binds too weakly or not at all. In rev-vdW-DF2, 7 differences between them of over 0.2 eV (0.61 on average) were 25% off, and 100% had the right sign. So rev-vdW-DF2 missed our pass mark (0.2 eV and 25%, with differences under 50% off and 85% right in sign). Trends between faces are barely tested. No measured case had a halogen, a precursor or a large ligand, or was on Mo or a compound.", "That check is of clean faces. Among spectators only two values were checked, water's binding among O on Ru and CO's barrier to burning among O on Rh (with 0.44 of a layer, against the measured 0.5), and the mean absolute error was 0.18 eV (20% of the mean size) in rev-vdW-DF2, 0.33 (37%) in r²SCAN+rVV10, 0.18 (21%) in optB88-vdW and 0.27 (30%) in RPBE. These are too few for a pass.", "A lower arrangement may exist. A fragment that is no step's reactant has seldom had such a start.", "Of 161 random states and tops on covered faces, a search twice as long from another seed found one lower by over 0.1 eV for 29 (18%), by 1.12 eV at most, and only a higher one for 25. It found one for 1 of the 2 that had none.", "In 14 random cases with no spin in the narrower cells, VASP's r²SCAN+rVV10 gave the saddles' heights over their two ends within 0.008 eV of this program's on average (1.0% of their mean size), and 0.04 eV at worst."], "search": "The learned potential PET-MAD relaxed 32 starts. Another learned potential relaxed the lowest again, with more starts. DFT relaxed 3 of the proposed structures.", "reaction": "NH3(g) → N* + 1.5 H2(g)", "its_energy_eV": {"covered": {"r²SCAN+rVV10": -0.07, "optB88-vdW": -0.07, "RPBE": 0.23, "signs": "differ, but only by RPBE's"}, "clean": {"rev-vdW-DF2": -0.4, "r²SCAN+rVV10": -0.27, "optB88-vdW": -0.53, "RPBE": 0.06}}, "rise_from_the_clean_face_eV": {"r²SCAN+rVV10": 0.2, "optB88-vdW": 0.46, "RPBE": 0.17, "signs": "agree"}, "in_rev-vdW-DF2": {"bonded": "N to 3 Si", "bonded_on_the_clean_face": "N to 2 Nb and 1 Si", "bonds_to_the_slab_Å": {"N1–Si(l)": [1.74, 1.77, 1.8]}, "bader_charge_e": -2.24, "work_function_eV": {"the_layer_alone": 4.77, "with_it": 4.71}, "wavenumbers_cm-1": "365 629 714", "structure_Å": "N1 0.00 0.00 2.32; Si(l) 0.88 -1.54 2.21; Si(l) 0.77 1.45 1.73; Si(l) -1.68 -0.01 1.70"}, "doubts": ["Some of these results are doubtful; see the notes after them."], "notes_on_the_results": {"doubts": ["N* moves an atom of the slab or the layer by 1.25 Å, so it doesn't simply lie on the face as that was cut.", "N* on the clean face moves an atom of the slab by 0.78 Å, so it doesn't simply lie on the face as that was cut.", "The layer itself may not last. In rev-vdW-DF2 a structure of it in which a copy rose out of contact with the slab lay 0.68 eV lower, and was set aside."]}, "run_times": ["a search for a fragment's layers with the learned potential PET-MAD (120 atoms): 4,608 s on 16 vCPUs (AMD EPYC).", "anneals by molecular dynamics, and relaxations with a learned potential, and not DFT (111 atoms): 106 s on one shared H100.", "relaxations with a learned potential, and not DFT, 2 runs (111 to 112 atoms): 2 to 7 s each on one shared H100.", "rev-vdW-DF2 relaxation of a slab in our DFT code, 11 runs (111 to 112 atoms): 88 to 443 s each on 16 vCPUs (AMD EPYC, Intel Xeon).", "rev-vdW-DF2 single point on a slab in our DFT code, with a search for lower electronic states, 5 runs (111 to 112 atoms): 39 to 288 s each on 16 vCPUs (AMD EPYC, Intel Xeon).", "a search for a fragment's poses with the learned potential PET-MAD (112 atoms): 136 s on 16 vCPUs (AMD EPYC).", "r²SCAN+rVV10 single point on a slab in our DFT code, with a search for lower electronic states, 3 runs (111 to 112 atoms): 134 to 206 s each on 16 vCPUs (AMD EPYC).", "optB88-vdW single point on a slab in our DFT code, with a search for lower electronic states, 3 runs (111 to 112 atoms): 43 to 109 s each on 16 vCPUs (AMD EPYC, Intel Xeon).", "RPBE single point on a slab in our DFT code, with a search for lower electronic states, 3 runs (111 to 112 atoms): 38 to 92 s each on 16 vCPUs (AMD EPYC, Intel Xeon).", "rev-vdW-DF2 force constants of an adsorbate by finite differences in our DFT code (112 atoms): 139 s on 16 vCPUs (Intel Xeon)."]}